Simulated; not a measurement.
{"formula": "Ni0.5Mg1.5GeO4", "space_group": "Fd-3m", "property": "random alloy", "of": {"alloy": "(Ni1-xMgx)2GeO4", "x": 0.75}, "method": {"name": "r²SCAN+U (U = 2.4 eV on Ni) on a special quasirandom cell of 56 atoms, at 0 K and without the entropy of mixing; the gap is HSE06's without spin–orbit coupling, from that cell's highest filled level to its lowest empty one", "program": "The DFT code, and icet 4.0 for the arrangement", "known_error": "In our tests on 44 magnetic insulators of 3d metals, HSE06 missed the measured gap, mostly an edge of absorption, by 0.7 eV on average, and was usually too wide."}, "notes": ["The gap is that of one small arrangement, whose outermost levels may lie on a few atoms, so it can differ in a larger cell.", "r²SCAN+U can choose the wrong magnetic order for an end member, or give one to a crystal that really has none.", "The cell holds only 4 Ni atoms, so it is a rough stand-in for a random alloy.", "The distances are means over each shared site's 6 nearest atoms.", "The formation energy is relative to hcp Mg, Ni's fitted energy, diamond Ge and O₂'s fitted energy."], "values": {"band_gap_eV": 4.49, "mixing_energy_meV_per_atom": -5.3, "interaction_parameter_eV_per_shared_site": -0.1, "formation_energy_eV_per_atom": -2.391, "net_spin_moment_μB_per_atom": 0.0, "mean_sizes_of_spin_moments_in_atomic_spheres_μB": {"Ni": 1.69}, "density_g_per_cm3": 4.8, "volume_Å3_per_atom": 10.0, "volume_above_vegards_law_percent": -0.1, "mean_nearest_neighbour_distances_Å": {"Ni–O": 2.07, "Mg–O": 2.06}}, "structure": {"origin_choice": 2, "cell": {"a": 8.244}, "sites": [[{"Ni": 0.25, "Mg": 0.75}, "16c", 0, 0, 0], ["Ge", "8b", 0.375, 0.375, 0.375], ["O", "32e", 0.2503, 0.2503, 0.2503]], "relaxed_in": "r²SCAN+U", "starting_structure": "one between the relaxed Ni2GeO4 and Mg2GeO4, both begun in the structure of Ni2GeO4, which is a calculated one from the Materials Project"}, "ground_state": {"method": "r²SCAN+U", "program": "dft", "energy_above_hull_meV_per_atom": 0}, "notes_on_the_results": {"notes": ["Among measured and predicted phases the hull is of Mg2GeO4 (Fd-3m) and MgNiGeO4 (Imma), and lies 4 meV per atom below the end members in this structure, from which the mixing energy is taken. The alloy lies below that hull.", "The cell's spins were started in the antiferromagnetic order that was found for Ni2GeO4. No other start was tried, so a lower state may exist, and a real alloy's spins may be disordered. The mixing energy is taken from each end member's own lowest state, which for Mg2GeO4 has no moments.", "The structure is the supercell's average, in Ni2GeO4's symmetry, and the atoms lie up to 0.03 Å from its sites. A learned potential took the relaxation's first steps, and DFT finished it."]}, "run_times": {"this_property": ["r²SCAN+U single point, 10 runs: from 4 s (14 atoms, 4×4×4 k-mesh, spin-polarised) to 78 s (28 atoms, 216 k-points, spin-polarised) on 4 vCPUs, summing to 3.8 min.", "r²SCAN+U relaxation (14 atoms, 4×4×4 k-mesh, spin-polarised, 5 steps): 8 s on 4 vCPUs (Intel Xeon 6975P-C).", "r²SCAN+U single point with band energies (28 atoms, 216 k-points, bands at 64 k-points, spin-polarised): 4 s on one H100 GPU.", "r²SCAN+U single point with band energies (28 atoms, 216 k-points, bands at 6 k-points, spin-polarised): 54 s on 4 vCPUs (AMD EPYC 9R45).", "The learned potential PET-MAD, first guess at the structure, which DFT may not use (14 atoms): 11 s on 4 vCPUs (AMD EPYC).", "r²SCAN single point, 3 runs (14 atoms): from 8 s (4×4×4 k-mesh, spin-polarised) to 11 s (7×7×7 k-mesh) on 4 vCPUs (Intel Xeon), summing to 28 s.", "r²SCAN relaxation, 2 runs (14 atoms, 4×4×4 k-mesh): 8 s (4 steps) and 9 s (6 steps) on 4 vCPUs (Intel Xeon).", "r²SCAN single point with band energies, 2 runs (14 atoms, 7×7×7 k-mesh): 7 s (bands at 2 k-points) and 11 s (bands at 32 k-points) on 4 vCPUs (Intel Xeon).", "The learned potential PET-OMat, relaxations of the shaken end members, with the choice of their supercell (56 atoms): 30 s on 4 vCPUs (AMD EPYC).", "icet and the learned potential PET-OMat, search for a special quasirandom structure, and its relaxation to start DFT from (56 atoms): 34 s on 4 vCPUs (AMD EPYC).", "r²SCAN+U relaxation (56 atoms, 3×3×3 k-mesh, spin-polarised, 4 steps): 2.6 min on 16 vCPUs (Intel Xeon).", "r²SCAN+U single point (56 atoms, 96 k-points, spin-polarised): 3.7 min on 16 vCPUs (Intel Xeon).", "r²SCAN+U single point with band energies, 3 runs (56 atoms, 96 k-points, spin-polarised): from 94 s (bands at 15 k-points) to 7.9 min (bands at 97 k-points) on 16 vCPUs, summing to 13 min.", "HSE06 single point with band energies (56 atoms, 12 k-points, bands at 2 k-points, spin-polarised): 2.6 min on 32 vCPUs (Intel Xeon).", "Together these used 7.0 vCPU-hours and 4 s of an H100.", "Its runs, timed or not, include those on its pure end members."]}}